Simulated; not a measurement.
{"formula": "Y2MnFeGe2C", "space_group": "Cm", "property": "magnetic ordering temperature, exchange couplings and magnons", "method": {"name": "r²SCAN linear response, with a classical Monte Carlo", "program": "The DFT code and UppASD 6.0.2"}, "notes": ["The spins are turned slightly, with all the electrons free to relax, and the energy is mapped on E = −Σ J e·e over pairs of unit vectors, so a positive J favours parallel spins.", "The model leaves out anisotropy, which can hold a collinear order against a small gain.", "The Curie–Weiss temperature is much rougher than an ordering temperature, and can have the wrong sign where couplings compete.", "A coupling's neighbours are the number of such pairs that an atom of its first site has, on average.", "The remaining notes are on the crystal's structure and ground state.", "r²SCAN puts the magnetic metals Cr, Fe and Co too low in energy beside many of their compounds, so one that has been made can seem unstable, most of all where that element is among its competing phases.", "r²SCAN can give a metal moments that are too large, or that the real one lacks, and can choose the wrong order."], "caution": "Some of these results are doubtful; see the notes after them.", "values": {"curie_temperature_K": null, "mean_field_temperature_K": null, "curie_weiss_temperature_K": -802, "model_keeps_the_order": false, "magnon_bandwidth_meV": null, "mean_spins_with_what_they_induce_μB": {"Mn": 2.89, "Fe": 1.98}, "chief_couplings": [{"pair": "Mn–Fe", "distance_Å": 2.9, "neighbours": 2, "spins": "opposed", "J_meV": -38.3}, {"pair": "Mn–Fe", "distance_Å": 3.69, "neighbours": 1, "spins": "opposed", "J_meV": -140.4}, {"pair": "Mn–Fe", "distance_Å": 5.41, "neighbours": 2, "spins": "opposed", "J_meV": 10.1}, {"pair": "Mn–Fe", "distance_Å": 5.47, "neighbours": 1, "spins": "opposed", "J_meV": 14.6}, {"pair": "Mn–Fe", "distance_Å": 5.47, "neighbours": 2, "spins": "opposed", "J_meV": -9.7}, {"pair": "Mn–Fe", "distance_Å": 6.47, "neighbours": 1, "spins": "opposed", "J_meV": -8.3}, {"pair": "Mn–Fe", "distance_Å": 6.76, "neighbours": 2, "spins": "opposed", "J_meV": 6.1}, {"pair": "Mn–Mn", "distance_Å": 3.96, "neighbours": 2, "spins": "parallel", "J_meV": -3.6}, {"pair": "Fe–Fe", "distance_Å": 3.96, "neighbours": 2, "spins": "parallel", "J_meV": -36.1}]}, "structure": {"cell": {"a": 10.893, "b": 3.963, "c": 6.926, "beta": 127.74}, "sites": [["Y", "2a", 0, 0, 0], ["Y", "2a", 0.121, 0, 0.5745], ["Mn", "2a", 0.3629, 0, 0.1981], ["Fe", "2a", 0.7578, 0, 0.3731], ["Ge", "2a", 0.4024, 0, 0.5905], ["Ge", "2a", 0.7086, 0, 0.974], ["C", "2a", 0.5643, 0, 0.2903]], "relaxed_in": "r²SCAN", "starting_structure": "a calculated one from the Open Quantum Materials Database"}, "ground_state": {"method": "r²SCAN", "program": "dft", "energy_above_hull_meV_per_atom": 15, "magnetic_order": "ferrimagnetic", "kind_of_order_is_decided_in_this_method": false}, "notes_on_the_results": {"notes": ["In this calculation it is a metal.", "All of one atom's couplings add up to: Mn +224, Fe +121 meV. In such a sum each counts as positive where it favours this order. The model fades them out between 12 and 24 Å, and each sum is of the faded ones, though the chief couplings are given whole. In the model, parallel spins lie 206 meV per spin above this order, with the structure held.", "Cooled in UppASD, the model ends in a spiral or canted state, 29 meV per spin below this order. That gain is 24.9% of the cooled state's energy. In that state the Mn–Fe pairs at 2.90 Å that are opposed in this order have a mean cosine of −0.16, and the Fe–Fe pairs at 3.96 Å that are parallel in this order have a mean cosine of −0.94.", "In a classical Monte Carlo (UppASD) the cooled state orders at 257 K, against 901 K in mean field. Since that state isn't the collinear order that was calculated, neither of its temperatures is given as a value. Couplings from small turns may not hold so far from the calculated order, so they suggest only that turning some spins would lower it. In a ferrimagnet the Curie–Weiss temperature describes only the susceptibility far above the transition, and says little about the transition itself.", "The response is on a k-mesh of 756 points, with a smearing of 0.1 eV.", "A metal's distant couplings converge slowly. In our test on 142 metals of up to 16 atoms, by the force theorem, a k-mesh 1.5 times as fine, with the couplings faded out by 36 Å, changed the mean-field temperature by a median 1%. It changed those stiffnesses and magnon speeds that we would give as values by a median 3%, and one in ten by over 14%, and it reversed the order's stability against small turns in 9 of the metals.", "The remaining notes are on the crystal's structure and ground state.", "The magnetic order is undecided, since the lowest states are too close to rank with confidence."]}, "run_times": {"this_property": ["r²SCAN single point (7 atoms, 144 k-points, spin-polarised, light settings): 17 s on 4 vCPUs (AMD EPYC).", "r²SCAN single point with exchange couplings (7 atoms, 756 k-points, spin-polarised): 20 min on 16 vCPUs (Intel Xeon).", "UppASD, classical Heisenberg Monte Carlo temperature scan with the model's ground state (2 spins and 975 couplings per cell, supercells of some thousands of spins): 19 min on 2 vCPUs (AMD EPYC).", "Together these used 6.0 vCPU-hours."]}}